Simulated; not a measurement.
{"material": "amorphous Sb₂₀Se₈₀", "family": "infrared chalcogenide glasses", "design": {"base": "Se", "second": "Sb", "second_percent": 20, "third": null, "third_percent": 0, "fourth": null, "fourth_percent": 0}, "nominal_atomic_percent": {"Sb": 20.0, "Se": 80.0}, "method": "One cell of this glass. A learned potential (a NEP) made a melt of about 100 atoms at 1400 K. The DFT code then cooled it on r²SCAN+rVV10's own forces, from 1200 to 300 K at 14 K/ps under 0.3 GPa, at Γ, with large-core PAW datasets, a cutoff of 300 eV, a smearing of 0.15 eV, steps of 10 fs and a loose convergence of the electrons. It then relaxed the atoms and the volume at 0 K, with its usual datasets. One cell's values scatter about the glass's. The load was chosen to bring six trial glasses near their measured densities when a learned potential cooled them. So fast a quench leaves more disorder than a real glass has, and the composition may really crystallise or unmix. The DFT code calculated the cells in r²SCAN+rVV10 at Γ, without spin. A cell counts as relaxed if no force is over 0.15 eV/Å. A learned potential proposes how the ions follow a strain or a field, and directions in which it slides are pinned. That can leave one cell's modulus a fifth too high. The moduli are Voigt's averages, an upper bound. Neighbours are counted within 0.4 Å of the sum of their covalent radii but not across four-membered rings, and their means are over the atoms. The mean bond length averages each kind of bond's median. The formation energy is from the elements' crystals, in the same build and at the same cutoff but on their own k-meshes, with no correction. The electrons' responses are plain r²SCAN's. ε∞ and the Born charges are by perturbation theory, on a shifted 2×2×2 mesh. The spectrum is the DFT code's, of independent electrons on a 2×2×2 mesh, with the empty bands raised by HSE06's shift. Tauc's line is fitted where α is 100,000 to 400,000 per cm. The index is at 1550 nm, from that spectrum alone. The index leaves out the defects' absorption, below the Tauc gap or under 0.25 eV in r²SCAN. From that cut up to the foot of the range of Tauc's fit, or to 0.2 eV above the cut if that is higher, ε₂ is capped by a curve of Tauc's form, (1 − cut/E)², which is scaled to meet the spectrum there, so that ε₂ falls to zero with no step. That shape is a choice. The cut, and the share of ε₂ that the cap keeps, are the whole glass's. A nearly gapless cell's index can be a fifth from the others'. In plain r²SCAN this cell's gap is 1.14 eV at Γ, but 1.08 eV on the spectrum's mesh, so a gap at Γ overstates its band gap.", "check_against_measurements": "None of these values has been checked against measurements.", "atoms_in_the_cell": {"Sb": 20, "Se": 80}, "density_g_per_cm3": 4.637, "youngs_modulus_gpa": null, "mean_coordination": 2.22, "mean_bond_length_angstrom": 2.509, "formation_energy_ev_per_atom": -0.036, "static_dielectric_constant": 13.282, "refractive_index": 2.893, "tauc_gap_ev": 1.376, "bulk_modulus_gpa": null, "shear_modulus_gpa": null, "electronic_dielectric_constant": 8.464, "hse06_gap_between_levels_at_gamma_ev": 1.606, "failures": [], "structure_relaxed_by_dft": {"cubic_cell_side_angstrom": 14.635, "positions_angstrom": {"Sb": [[3.892, 8.385, 4.601], [5.567, 14.615, 7.549], [12.482, 14.634, 6.457], [14.196, 5.163, 2.201], [13.893, 4.851, 12.903], [13.906, 11.65, 0.493], [10.674, 3.651, 4.732], [0.572, 10.012, 3.67], [2.868, 5.472, 14.426], [6.142, 6.218, 7.481], [7.695, 6.412, 1.663], [3.753, 12.097, 11.742], [2.299, 0.619, 4.327], [2.111, 3.939, 5.553], [8.953, 8.726, 7.06], [7.903, 0.377, 12.834], [2.846, 1.134, 10.647], [7.405, 13.626, 2.184], [3.158, 8.321, 10.835], [8.853, 13.914, 9.478]], "Se": [[12.185, 3.203, 8.741], [7.812, 3.611, 10.808], [10.782, 1.714, 7.586], [4.306, 12.521, 4.888], [3.477, 3.013, 12.371], [8.319, 11.343, 9.432], [7.178, 10.561, 6.384], [6.101, 5.089, 3.305], [9.248, 11.811, 2.503], [5.393, 1.983, 13.261], [0.291, 8.369, 14.331], [8.061, 14.379, 7.079], [9.289, 0.635, 1.162], [3.897, 12.695, 0.813], [0.556, 2.36, 10.217], [1.924, 7.546, 1.176], [9.545, 13.039, 4.508], [1.834, 13.879, 12.024], [4.784, 5.776, 9.904], [8.248, 2.675, 1.801], [6.795, 5.219, 14.1], [13.051, 9.499, 11.812], [1.756, 10.783, 5.886], [1.097, 7.24, 4.956], [5.432, 11.334, 3.244], [14.349, 11.607, 9.423], [2.042, 1.633, 6.753], [6.066, 12.868, 14.586], [3.981, 6.125, 3.224], [9.696, 8.7, 0.022], [12.184, 12.494, 9.509], [1.026, 3.695, 0.687], [0.962, 5.578, 8.5], [12.051, 3.849, 1.474], [7.711, 3.274, 8.475], [5.159, 9.798, 9.928], [7.926, 7.095, 5.343], [12.777, 10.656, 4.222], [6.587, 14.509, 10.614], [6.696, 9.443, 4.319], [5.299, 0.083, 4.934], [6.561, 7.012, 12.622], [11.428, 14.501, 4.109], [12.446, 5.002, 7.233], [2.009, 10.246, 12.292], [9.89, 7.774, 12.503], [12.451, 9.992, 1.993], [3.273, 2.903, 3.542], [0.912, 12.387, 2.325], [13.578, 0.742, 10.758], [6.086, 8.447, 1.4], [10.833, 5.401, 2.799], [11.29, 12.438, 7.319], [3.134, 4.584, 8.709], [13.883, 7.918, 10.279], [0.623, 12.882, 6.087], [0.84, 7.569, 7.266], [8.227, 2.709, 4.14], [4.307, 8.044, 7.056], [13.162, 6.798, 14.619], [12.471, 1.479, 12.704], [9.482, 2.151, 11.612], [4.872, 1.669, 0.938], [12.719, 5.961, 10.806], [5.552, 2.594, 7.852], [7.67, 9.869, 0.241], [9.301, 12.696, 12.792], [0.94, 13.319, 8.391], [10.227, 5.479, 6.539], [12.152, 13.561, 0.744], [1.513, 5.88, 12.252], [10.772, 9.565, 11.273], [14.242, 3.428, 4.531], [13.47, 0.752, 0.082], [3.742, 11.535, 9.182], [7.728, 11.28, 11.748], [4.424, 7.963, 13.124], [7.768, 7.538, 9.033], [2.99, 0.349, 0.933], [14.415, 1.275, 3.602]]}}, "notes_on_the_results": {"why_null": "Values of youngs_modulus_gpa, bulk_modulus_gpa and shear_modulus_gpa that aren't known to be sound are left out."}, "run_times": ["melt and quench on a learned NEP in LAMMPS, and an anneal on PET-MAD-S 1.6, of which only 4 hot melts are used here, 6 runs (100 atoms): 1,118 to 1,157 s each on 4 vCPUs (AMD EPYC).", "r²SCAN+rVV10 dynamics in the DFT code, for one of a quench's four stages, 15 runs (100 atoms): 151 to 247 s each on one H200.", "r²SCAN+rVV10 relaxation, 4 runs (100 atoms): 155 to 391 s each on 8 vCPUs (AMD EPYC, Intel Xeon).", "r²SCAN optical spectrum and HSE06 levels in the DFT code, 4 runs (100 atoms): 187 to 225 s each on 16 vCPUs (AMD EPYC, Intel Xeon).", "r²SCAN+rVV10 dynamics in the DFT code, for one of a quench's four stages (100 atoms): 180 s on one H100.", "r²SCAN+rVV10 elastic constants in the DFT code, with the ions' moves proposed by the learned potential PET-MAD-S 1.6, 4 runs (100 atoms): 262 to 551 s each on 16 vCPUs (AMD EPYC, Intel Xeon).", "r²SCAN response to a field in the DFT code, 4 runs (100 atoms): 523 to 1,257 s each on 16 vCPUs (Intel Xeon).", "r²SCAN+rVV10 force constants in the DFT code, along moves proposed by the learned potential PET-MAD-S 1.6, 4 runs (100 atoms): 119 to 632 s each on 16 vCPUs (Intel Xeon)."]}